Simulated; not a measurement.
{"formula": "ScNiAl", "space_group": "P-62m", "property": "relaxed structure and formation energy", "method": {"name": "r²SCAN", "program": "dft", "known_error": "On alloys and other crystals with few anions or none in our tests, it missed measured formation enthalpies by 0.05 eV per atom and volumes by 1.5% on average. Its competing phases and elements may have used any of our builds. Put on one zero, their energies agreed within 0.13 meV per atom in nine of ten, but about one magnetic run in fifty ended in another state."}, "notes": ["A learned potential took the relaxation's first steps, and DFT finished it. No distortion of lower symmetry was looked for, except any that an order of spins or orbitals brings, so the crystal may be unstable against one.", "The hull is built from a list of measured and predicted phases of these elements, in the same method. Most of those were relaxed by a learned potential and then loosely by DFT, which in a few left the potential's cell as it was.", "In our tests the cohesive energies of 22 transition metals missed by 0.4 eV per atom on average, and a compound carries its elements' errors in proportion.", "The states at the Fermi level are averaged over about 0.1 eV.", "A label such as Ni1 counts that element's sites, in the structure's order.", "The formation energy is relative to hcp Sc (ferromagnetic in r²SCAN, unlike the real metal; the moments lower that metal by about 40 meV per Sc atom), ferromagnetic fcc Ni and fcc Al."], "values": {"formation_energy_eV_per_atom": -0.638, "energy_above_hull_meV_per_atom": 10, "cohesive_energy_eV_per_atom": 4.73, "band_gap_eV": 0.0, "states_at_fermi_level_per_eV_per_atom": 0.78, "unenhanced_sommerfeld_coefficient_mJ_per_K2_per_mol_of_atoms": 1.83, "density_g_per_cm3": 4.6, "volume_Å3_per_atom": 15.73, "magnetic_order": "none", "dimensions_of_bonding": 3, "is_polar": false, "nearest_neighbours_Å": {"Ni–Al": 2.44, "Sc–Ni": 2.71}, "neighbours": {"Sc": "5 Ni (4 at 2.71 and 1 at 2.81 Å), 6 Al (2 at 2.91 and 4 at 3.02 Å) and 6 Sc (2 at 3.53 and 4 at 3.55 Å)", "Ni1": "6 Al at 2.44 Å and 3 Sc at 2.81 Å", "Ni2": "3 Al at 2.61 Å and 6 Sc at 2.71 Å", "Al": "4 Ni (2 at 2.44 and 2 at 2.61 Å), 6 Sc (2 at 2.91 and 4 at 3.02 Å) and 2 Al at 2.91 Å"}, "shortest_distances_of_other_pairs_Å": {"Ni–Ni": 3.53}, "lowest_mixture_of_other_formulas": [{"formula": "Sc2Ni2Al", "space_group": "Immm", "share_of_atoms": 0.556, "formation_energy_eV_per_atom": -0.59, "structure_is_by_analogy": true}, {"formula": "ScNiAl2", "space_group": "Cmcm", "share_of_atoms": 0.444, "formation_energy_eV_per_atom": -0.686, "structure_is_from": "the Materials Project"}], "energy_above_that_mixture_meV_per_atom": -5}, "structure": {"cell": {"a": 6.803, "c": 3.532}, "sites": [["Sc", "3f", 0.4133, 0, 0], ["Ni", "1a", 0, 0, 0], ["Ni", "2d", "1/3", "2/3", 0.5], ["Al", "3g", 0.7528, 0, 0.5]], "relaxed_in": "r²SCAN", "before_relaxation": {"source": "a calculated one from the Open Quantum Materials Database", "space_group": "P-62m", "cell": {"a": 6.898, "c": 3.474}, "sites": [["Sc", "3f", 0.4125, 0, 0], ["Ni", "1a", 0, 0, 0], ["Ni", "2d", "1/3", "2/3", 0.5], ["Al", "3g", 0.7494, 0, 0.5]]}}, "notes_on_the_results": {"notes": ["The crystal lies 10 meV per atom above another structure of this formula, one from our own calculations in space group Pnma. That structure has a formation energy of −0.648 eV per atom and 15.7 Å³ per atom, and is listed with 12 atoms in its primitive cell. On its own mesh of k-points, that structure's gap is zero in r²SCAN.", "The relaxed crystal is itself among the listed phases, one built by analogy with a form of LuNiAl.", "No lower state came from starting with parallel or opposed spins."]}, "run_times": {"relaxation_and_ground_state": ["The learned potential PET-OMat, first guess at the structure, which DFT may not use (9 atoms): 8 s on 4 vCPUs (AMD EPYC).", "r²SCAN single point, 11 runs: from 15 s (9 atoms, 275 k-points, light settings) to 82 s (18 atoms, 150 k-points, spin-polarised, light settings) on 4 vCPUs (Intel Xeon), summing to 6.4 min.", "r²SCAN single point, 3 runs (18 atoms, spin-polarised, light settings): from 14 s to 41 s (both of those: 216 k-points) on 16 vCPUs, summing to 81 s.", "r²SCAN relaxation (9 atoms, 396 k-points, 5 steps): 48 s on 4 vCPUs (Intel Xeon).", "r²SCAN relaxation (9 atoms, 735 k-points, 7 steps): 29 s on 16 vCPUs (Intel Xeon).", "r²SCAN single point with band energies (9 atoms, 396 k-points, bands at 158 k-points): 6 s on 16 vCPUs (AMD EPYC).", "Together these used 60 vCPU-minutes."]}}